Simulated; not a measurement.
{"formula": "La2Zn", "space_group": "P4/mmm", "property": "plasma frequency and Fermi velocity", "method": {"name": "r²SCAN", "program": "The DFT code and BoltzTraP2 26.3.1", "known_error": "In our tests on 28 metals, its plasma frequencies missed the measured ones by 13% in the median and were mostly too high, most of all in the magnets Fe and FeSn, at 1.7 and 2.6 times the measured."}, "notes": ["BoltzTraP2 interpolated the bands from 972 irreducible k-points. The sums over the Fermi surface are at 300 K, without spin–orbit coupling. The plasma frequency is Drude's, unscreened. All electrons are taken to have one mean free path λ, which isn't calculated. Correlations that make electrons heavier are left out.", "These are the figures of the magnetic order that is given, and can change much with that order.", "The remaining notes are on the crystal's structure and ground state.", "r²SCAN can give a metal moments that are too large, or that the real one lacks, and can choose the wrong order."], "structure": {"cell": {"a": 3.801, "c": 12.651}, "sites": [["La", "1a", 0, 0, 0], ["La", "1d", 0.5, 0.5, 0.5], ["La", "2g", 0, 0, 0.2885], ["Zn", "2h", 0.5, 0.5, 0.148]], "relaxed_in": "r²SCAN", "starting_structure": "a calculated one from the Alexandria database"}, "values": {"plasma_frequency_eV": 3.21, "rms_fermi_velocity_1e5_m_per_s": 3.7, "resistivity_times_mean_free_path_1e-16_ohm_m2": 19.6, "lowest_plasma_frequency_eV": 1.19, "highest_plasma_frequency_eV": 3.84, "resistivity_times_mean_free_path_along_best_axis_1e-16_ohm_m2": 14.0, "resistivity_times_mean_free_path_along_worst_axis_1e-16_ohm_m2": 93.7}, "ground_state": {"method": "r²SCAN", "program": "dft", "energy_above_hull_meV_per_atom": 10, "magnetic_order": "antiferromagnetic"}, "notes_on_the_results": {"notes": ["The plasma frequency is 3.84 eV in the ab plane and 1.19 along c, with a root mean square of 3.21. On their own k-mesh, these sums have 0.87 states per eV and atom at the Fermi level.", "The resistivity times λ is 14.0 × 10⁻¹⁶ Ω m² in the ab plane and 93.7 along c, with a harmonic mean of 19.6.", "The remaining notes are on the crystal's structure and ground state.", "The crystal lies 10 meV per atom above another structure of this formula, one built by analogy with a form of La₂Mg, in space group I4/mmm."]}, "run_times": {"this_property": ["r²SCAN single point with band energies, 10 runs (12 atoms, 242 k-points, spin-polarised): from 29 s (bands at 36 k-points) to 3.5 min (bands at 320 k-points) on 16 vCPUs, summing to 17 min.", "BoltzTraP2, band interpolation and Boltzmann transport, 5 runs (12 atoms, 24 bands): from 6 s (36 irreducible k-points) to 20 s (972 irreducible k-points) on 4 vCPUs (AMD EPYC), summing to 52 s.", "Together these used 4.6 vCPU-hours."]}}